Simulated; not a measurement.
{"material": "P4/mmm TiAl(110) on Fm-3m Co₂MnSi(110)", "family": "joints between two conductors", "design": {"substrate": "Co2MnSi", "film": "TiAl", "fit": 1}, "method": "One abrupt interface between two stoichiometric slabs in vacuum, at 0 K, with the film strained to the substrate. Indices are on the axes of each space group's standard setting. Each crystal was relaxed beforehand in r²SCAN+rVV10 in VASP. The learned potential PET-MAD ranked its faces and endings, and with D3 chose the arrangement, and but for magnetic metals and some other magnets set the film's thinning and inner displacements and each slab's far face, which DFT holds as they are. r²SCAN+rVV10 in our DFT code (PAW, 480 eV, dipole correction) relaxed up to 6 Å on each side of the interface, and the same atoms of each slab alone, for up to three pairs of endings. The values are those of the pair with the highest work of separation less the cost of its two cuts, which is the potential's less what the bare slabs gain in DFT.", "check_against_measurements": {"summary": "The works were compared with published values for 30 pairs. The 6 pairs of solid elements, whose values rest on estimated surface energies, were 0.27 J/m² off (root mean square), but the 24 of a metal on a carbide, nitride or boride, mostly measured as liquid drops and then raised by 28% (the median by which the solid metals' calculated surface energies exceed their liquids' measured surface tensions), were 1.3 J/m² too high on average, and their differences hardly beat predicting none (1.15 against 1.26 J/m²). The work functions of 41 faces, nearly all of elements, were 0.31 eV off, and 0.11 eV too low on average. Works between other compounds, and the distance, are unchecked. About a fifth of the library was added after this comparison: most of its magnets, ordered alloys and semimetals, every crystal of over 24 atoms, and those with Pr, Nd or a noble gas.", "properties": {"work of separation": {"bar": "missed, with an error in a change of 1.18 J/m², against a bar of 0.45 and 1.44 for predicting no change", "least_change_taken_as_resolved": "1.45 J/m²"}, "contact potential": {"bar": "missed, with an error in a change of 0.41 eV, against a bar of 0.30 and 0.82 for predicting no change", "least_change_taken_as_resolved": "0.45 eV"}}}, "warnings": ["Nothing tests how far the two crystals would react in time, or whether this interface could be grown. Other faces, endings or oxygen contents can give very different values."], "substrate": {"formula": "Co2MnSi", "space_group": "Fm-3m", "lattice_lengths_A": [5.573, 5.573, 5.573], "face": "(110)", "cells_in_the_ending": 1, "outer_planes_before_relaxing": "Co₂MnSi, Co₂MnSi at 2.0 Å", "on_the_relaxed_bare_face": "each element's outermost atom lies at a depth of 0.0 Å for Mn, 0.1 Å for Co and 0.2 Å for Si", "bare_work_function_eV": 4.79}, "film": {"formula": "TiAl", "space_group": "P4/mmm", "lattice_lengths_A": [2.806, 2.806, 4.061], "face": "(110)", "cells_in_the_ending": 1, "outer_planes_before_relaxing": "TiAl, TiAl at 2.0 Å", "on_the_relaxed_bare_face": "each element's outermost atom lies at a depth of 0.0 Å for Al and 0.0 Å for Ti", "note": "The lattice lengths are the unstrained crystal's, and the bare levels the strained film's.", "bare_work_function_eV": 4.17}, "fit": "4 cells of TiAl(110) on 3 of Co₂MnSi(110), with [1-10] along [1-10], in 65.9 Å² and 120 atoms; the film is strained by +2.9% and −0.7% in the plane and −1.0% along its normal", "values": {"work_of_separation_J_per_m2": 3.7, "shortest_distance_across_A": 2.44, "contact_potential_eV": -0.61}, "standard_errors": {}, "definitions": {"work_of_separation_J_per_m2": "The energy to part the interface into two relaxed slabs, with the film still strained.", "shortest_distance_across_A": "The shortest distance between an atom of the substrate and one of the film.", "contact_potential_eV": "The film's work function less the substrate's, on the bare faces that join."}, "search": ["the learned potential PET-MAD, with D3's dispersion, relaxed 32 placings, and has a work of separation of 3.92 J/m² for this one", "Co₂MnSi ends, before relaxing and in one cell of its face, in Co₂MnSi, Co₂MnSi at 2.0 Å", "TiAl ends, before relaxing and in one cell of its face, in TiAl, TiAl at 2.0 Å", "TiAl's (110) is (100) on the fcc-like axes that are often used for it", "the potential has no spin, and was given Ni in place of Co", "in the search, ferromagnetic Co₂MnSi kept its bulk's structure throughout"], "other_endings": [], "bonding": "shortest distance across 2.44 Å (Al–Co, the film's atom first); contacts within 1.17 times their covalent radii and 0.7 Å of both atoms' shortest: Al–Co 9.1 per nm² at 2.44–2.86 Å, Ti–Co 9.1 per nm² at 2.44–2.84 Å, Ti–Mn 4.6 per nm² at 2.47–2.71 Å, Ti–Si 4.6 per nm² at 2.47–2.71 Å, Al–Mn 3.0 per nm² at 2.63 Å, Al–Si 3.0 per nm² at 2.71 Å", "structure": {"cell_A": [[3.941, 0.0, 0.0], [0.0, 16.719, 0.0], [0.0, 0.0, 35.84]], "symbols": "Co Co Mn Si Co Co Mn Si Co Co Mn Si Co Co Mn Si Co Co Mn Si Co Co Mn Si Co Co Mn Si Co Co Mn Si Co Co Mn Si Co Co Mn Si Co Co Mn Si Co Co Mn Si Co Co Mn Si Co Co Mn Si Co Co Mn Si Co Co Mn Si Co Co Mn Si Co Co Mn Si Ti Al Ti Al Ti Al Ti Al Ti Al Ti Al Ti Al Ti Al Ti Al Ti Al Ti Al Ti Al Ti Al Ti Al Ti Al Ti Al Ti Al Ti Al Ti Al Ti Al Ti Al Ti Al Ti Al Ti Al", "substrate_atoms": 72, "positions_from_the_learned_potential_A": [[0.0, 4.18, 7.04], [0.0, 1.39, 7.04], [1.97, 2.79, 7.04], [1.97, 0.0, 7.04], [1.97, 1.39, 9.01], [1.97, 4.18, 9.01], [0.0, 0.0, 9.01], [0.0, 2.79, 9.01], [0.0, 4.18, 10.98], [0.0, 1.39, 10.98], [1.97, 2.79, 10.98], [1.97, 0.0, 10.98], [1.97, 1.39, 12.95], [1.97, 4.18, 12.95], [0.0, 0.0, 12.95], [0.0, 2.79, 12.95], [0.0, 4.18, 14.92], [0.0, 1.39, 14.92], [1.97, 2.79, 14.92], [1.97, 0.0, 14.92], [1.97, 1.39, 16.89], [1.97, 4.18, 16.89], [0.0, 0.0, 16.89], [0.0, 2.79, 16.89], [0.0, 9.75, 7.04], [0.0, 6.97, 7.04], [1.97, 8.36, 7.04], [1.97, 5.57, 7.04], [1.97, 6.97, 9.01], [1.97, 9.75, 9.01], [0.0, 5.57, 9.01], [0.0, 8.36, 9.01], [0.0, 9.75, 10.98], [0.0, 6.97, 10.98], [1.97, 8.36, 10.98], [1.97, 5.57, 10.98], [1.97, 6.97, 12.95], [1.97, 9.75, 12.95], [0.0, 5.57, 12.95], [0.0, 8.36, 12.95], [0.0, 9.75, 14.92], [0.0, 6.97, 14.92], [1.97, 8.36, 14.92], [1.97, 5.57, 14.92], [1.97, 6.97, 16.89], [1.97, 9.75, 16.89], [0.0, 5.57, 16.89], [0.0, 8.36, 16.89], [0.0, 15.33, 7.04], [0.0, 12.54, 7.04], [1.97, 13.93, 7.04], [1.97, 11.15, 7.04], [1.97, 12.54, 9.01], [1.97, 15.33, 9.01], [0.0, 11.15, 9.01], [0.0, 13.93, 9.01], [0.0, 15.33, 10.98], [0.0, 12.54, 10.98], [1.97, 13.93, 10.98], [1.97, 11.15, 10.98], [1.97, 12.54, 12.95], [1.97, 15.33, 12.95], [0.0, 11.15, 12.95], [0.0, 13.93, 12.95], [0.0, 15.33, 14.92], [0.0, 12.54, 14.92], [1.97, 13.93, 14.92], [1.97, 11.15, 14.92], [1.97, 12.54, 16.89], [1.97, 15.33, 16.89], [0.0, 11.15, 16.89], [0.0, 13.93, 16.89], [1.19, 13.93, 28.79], [3.16, 11.84, 28.8], [3.16, 13.93, 26.85], [1.19, 11.84, 26.89], [1.19, 13.93, 24.91], [3.16, 11.84, 24.91], [3.16, 13.93, 22.99], [1.19, 11.83, 22.97], [1.16, 13.93, 21.08], [3.14, 11.83, 21.02], [2.97, 13.93, 19.11], [1.15, 11.84, 19.07], [1.19, 9.75, 28.79], [3.16, 7.66, 28.8], [3.16, 9.75, 26.85], [1.19, 7.66, 26.89], [1.19, 9.75, 24.91], [3.16, 7.66, 24.91], [3.16, 9.74, 22.98], [1.19, 7.66, 22.95], [1.2, 9.74, 21.05], [3.16, 7.67, 20.98], [3.28, 9.84, 18.95], [1.17, 7.67, 19.08], [1.19, 5.57, 28.79], [3.16, 3.48, 28.8], [3.16, 5.57, 26.85], [1.19, 3.48, 26.89], [1.19, 5.57, 24.91], [3.16, 3.48, 24.91], [3.16, 5.57, 22.98], [1.19, 3.49, 22.95], [1.18, 5.57, 21.02], [3.16, 3.48, 20.98], [3.04, 5.57, 18.9], [1.17, 3.47, 19.08], [1.19, 1.39, 28.79], [3.16, 16.02, 28.8], [3.16, 1.39, 26.85], [1.19, 16.02, 26.89], [1.19, 1.39, 24.91], [3.16, 16.02, 24.91], [3.16, 1.4, 22.98], [1.19, 16.03, 22.97], [1.2, 1.4, 21.05], [3.14, 16.03, 21.02], [3.28, 1.31, 18.95], [1.15, 16.02, 19.07]], "relaxed_positions_A": [[0.0, 4.18, 7.04], [0.0, 1.39, 7.04], [1.97, 2.79, 7.04], [1.97, 0.0, 7.04], [1.97, 1.39, 9.01], [1.97, 4.18, 9.01], [0.0, 0.0, 9.01], [0.0, 2.79, 9.01], [0.0, 4.18, 10.98], [0.0, 1.39, 10.98], [1.97, 2.79, 10.98], [1.97, 0.0, 10.98], [1.97, 1.4, 12.96], [1.98, 4.17, 12.97], [-0.01, 0.02, 12.92], [0.01, 2.79, 12.96], [0.03, 4.19, 14.95], [-0.01, 1.34, 14.93], [1.98, 2.76, 14.96], [1.94, -0.0, 14.95], [1.88, 1.37, 17.05], [2.15, 4.13, 16.99], [-0.12, -0.09, 16.95], [0.03, 2.76, 16.78], [0.0, 9.75, 7.04], [0.0, 6.97, 7.04], [1.97, 8.36, 7.04], [1.97, 5.57, 7.04], [1.97, 6.97, 9.01], [1.97, 9.75, 9.01], [0.0, 5.57, 9.01], [0.0, 8.36, 9.01], [0.0, 9.75, 10.98], [0.0, 6.97, 10.98], [1.97, 8.36, 10.98], [1.97, 5.57, 10.98], [1.98, 6.97, 12.97], [1.97, 9.75, 12.96], [0.01, 5.57, 12.96], [0.01, 8.36, 12.96], [-0.01, 9.8, 14.93], [0.03, 6.95, 14.95], [1.98, 8.39, 14.96], [2.03, 5.57, 14.97], [2.15, 7.01, 16.99], [1.88, 9.78, 17.05], [0.24, 5.57, 16.97], [0.03, 8.39, 16.78], [0.0, 15.33, 7.04], [0.0, 12.54, 7.04], [1.97, 13.93, 7.04], [1.97, 11.15, 7.04], [1.97, 12.54, 9.01], [1.97, 15.33, 9.01], [0.0, 11.15, 9.01], [0.0, 13.93, 9.01], [0.0, 15.33, 10.98], [0.0, 12.54, 10.98], [1.97, 13.93, 10.98], [1.97, 11.15, 10.98], [1.96, 12.52, 12.93], [1.96, 15.35, 12.93], [-0.01, 11.13, 12.92], [-0.02, 13.93, 12.9], [-0.04, 15.36, 14.84], [-0.04, 12.51, 14.84], [1.92, 13.93, 14.84], [1.94, 11.15, 14.95], [1.87, 12.65, 16.87], [1.87, 15.21, 16.87], [-0.12, 11.24, 16.95], [-0.07, 13.93, 16.59], [1.24, 13.93, 28.9], [3.21, 11.84, 28.92], [3.22, 13.93, 26.97], [1.24, 11.84, 27.0], [1.24, 13.93, 25.02], [3.21, 11.84, 25.02], [3.24, 13.93, 23.04], [1.26, 11.84, 23.02], [1.3, 13.93, 21.05], [3.26, 11.82, 21.02], [3.27, 13.93, 18.99], [1.36, 11.73, 19.07], [1.24, 9.75, 28.9], [3.21, 7.66, 28.92], [3.22, 9.75, 26.97], [1.24, 7.66, 27.0], [1.24, 9.75, 25.02], [3.21, 7.66, 25.02], [3.21, 9.76, 23.07], [1.23, 7.66, 23.06], [1.25, 9.71, 21.1], [3.18, 7.65, 21.09], [3.25, 9.65, 19.07], [1.15, 7.64, 19.13], [1.24, 5.57, 28.9], [3.21, 3.48, 28.92], [3.22, 5.57, 26.97], [1.24, 3.48, 27.0], [1.24, 5.57, 25.02], [3.21, 3.48, 25.02], [3.19, 5.57, 23.09], [1.23, 3.48, 23.06], [1.19, 5.57, 21.14], [3.18, 3.5, 21.09], [2.91, 5.57, 19.1], [1.15, 3.51, 19.13], [1.24, 1.39, 28.9], [3.21, 16.02, 28.92], [3.22, 1.39, 26.97], [1.24, 16.02, 27.0], [1.24, 1.39, 25.02], [3.21, 16.02, 25.02], [3.21, 1.39, 23.07], [1.26, 16.02, 23.02], [1.25, 1.43, 21.1], [3.26, 16.04, 21.02], [3.25, 1.5, 19.07], [1.36, 16.13, 19.07]], "largest_force_eV_per_A": 0.069}, "run_times": ["structure search with the learned potential PET-MAD and D3 (120 atoms): 138 s on 16 vCPUs (AMD EPYC).", "r²SCAN+rVV10 relaxation of a slab in our DFT code, 4 runs (48 to 120 atoms): 59 to 4,025 s each on 16 vCPUs (AMD EPYC, Intel Xeon).", "r²SCAN+rVV10 single point of a slab in our DFT code (120 atoms): 412 s on 60 vCPUs (AMD EPYC).", "r²SCAN+rVV10 single point of a slab in our DFT code, 2 runs (48 to 72 atoms): 46 to 74 s each on 16 vCPUs (AMD EPYC, Intel Xeon).", "r²SCAN+rVV10 single point of a slab in our DFT code, with no result as it passed its time limit: 24,004 s on 16 vCPUs (Intel Xeon)."]}